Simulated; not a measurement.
{"formula": "HoPtGe", "space_group": "Pnma", "property": "relaxed structure and formation energy", "method": {"name": "r²SCAN", "program": "our DFT code", "known_error": "On compounds of trivalent lanthanides with 4f in the core in our tests, it missed measured volumes by 1.5% and five formation enthalpies by 0.1 eV per atom on average. Its competing phases and elements may have used one too. Put on one zero, their energies agreed within 0.13 meV per atom in nine of ten, but about one magnetic run in fifty ended in another state."}, "notes": ["A learned potential took the relaxation's first steps, and DFT finished it. No distortion of lower symmetry was looked for, except any that an order of spins or orbitals brings, so the crystal may be unstable against one.", "The values with spin–orbit coupling rest on a further run, with no atom moved. All the others leave it out. In our tests on six compounds, our DFT code and VASP differed by 0.01 eV per atom on average in the coupling's effect on the formation energy. The coupling's change in the states at the Fermi level is from a coarse mesh of k-points, which in our tests left it up to 0.06 per eV per atom off.", "The hull is built from a list of measured and predicted phases of these elements, in the same method. Most of those were relaxed by a learned potential and then loosely by DFT, which in a few left the potential's cell as it was.", "The states at the Fermi level are averaged over about 0.1 eV.", "The formation energy is relative to hcp Ho (taken without spin, though weak 5d moments would lower it by about 20 meV per atom), fcc Pt and diamond Ge.", "A real form can lie above another if it is made at high pressure or temperature. DFT can also misrank two forms, as r²SCAN puts rutile above anatase, and hcp Co above bcc.", "Ho is calculated as trivalent, with its 4f electrons held in the core, so their moment and levels are left out. Its PAW file is pslibrary's, regenerated with an added f projector that was set by agreement with VASP.", "Holding 4f in the core leaves false steps in formation energy from one lanthanide to the next. The energy above the hull mostly cancels these steps. A frozen 4f shell overstates the lanthanides' contraction. In our r²SCAN tests against measured cells, insulators' volumes were typically 2% too large with Pr or Nd and 1 to 2% too small with Dy to Tm, against 0.5% too large with Y, La or Lu.", "Its values with spin–orbit coupling are our DFT code's without it, plus the changes that VASP finds in r²SCAN, since our DFT code can't add it with our PAW files that hold 4f electrons in the core."], "values": {"formation_energy_eV_per_atom": -1.247, "energy_above_hull_meV_per_atom": 6, "band_gap_eV": 0.0, "states_at_fermi_level_per_eV_per_atom": 0.38, "unenhanced_sommerfeld_coefficient_mJ_per_K2_per_mol_of_atoms": 0.91, "density_g_per_cm3": 12.57, "volume_Å3_per_atom": 19.04, "magnetic_order_without_4f_moments": "none", "formation_energy_with_spin_orbit_eV_per_atom": -1.227, "band_gap_with_spin_orbit_eV": 0.0, "states_at_fermi_level_with_spin_orbit_per_eV_per_atom": 0.39, "dimensions_of_bonding": 3, "is_polar": false, "nearest_neighbours_Å": {"Pt–Ge": 2.53, "Ho–Pt": 2.98}, "neighbours": {"Ho": "6 Pt at 2.98 to 3.21 Å, 6 Ge at 2.99 to 3.18 Å and 2 Ho at 3.56 Å", "Pt": "4 Ge (2 at 2.53, 1 at 2.58 and 1 at 2.76 Å) and 6 Ho at 2.98 to 3.21 Å", "Ge": "4 Pt (2 at 2.53, 1 at 2.58 and 1 at 2.76 Å) and 6 Ho at 2.99 to 3.18 Å"}, "shortest_distances_of_other_pairs_Å": {"Ge–Ge": 3.68, "Pt–Pt": 3.81}, "lowest_mixture_of_other_formulas": [{"formula": "Ho3Pt4Ge4", "space_group": "Immm", "share_of_atoms": 0.611, "formation_energy_eV_per_atom": -1.07, "structure_is_by_analogy": true}, {"formula": "Ho2PtGe2", "space_group": "C2/m", "share_of_atoms": 0.278, "formation_energy_eV_per_atom": -1.122, "structure_is_from": "Alexandria"}, {"formula": "HoPt", "space_group": "Pnma", "share_of_atoms": 0.111, "formation_energy_eV_per_atom": -1.426, "structure_is_from": "the Materials Project"}], "energy_above_that_mixture_meV_per_atom": -123}, "structure": {"cell": {"a": 6.981, "b": 4.335, "c": 7.551}, "sites": [["Ho", "4c", 0.0034, 0.25, 0.2044], ["Pt", "4c", 0.2949, 0.25, 0.9164], ["Ge", "4c", 0.1899, 0.25, 0.5893]], "relaxed_in": "r²SCAN", "before_relaxation": {"source": "a calculated one from the Materials Project", "space_group": "Pnma", "cell": {"a": 6.974, "b": 4.344, "c": 7.551}, "sites": [["Ho", "4c", 0.0026, 0.25, 0.2046], ["Pt", "4c", 0.2948, 0.25, 0.9165], ["Ge", "4c", 0.1905, 0.25, 0.5885]]}}, "notes_on_the_results": {"notes": ["The crystal lies 6 meV per atom above another structure of this formula, one built by analogy with a form of HoPdGe, in space group Pmmn. That structure has a formation energy of −1.253 eV per atom and 19.1 Å³ per atom, and is listed with 24 atoms in its primitive cell. On its own mesh of k-points, that structure's gap is zero in r²SCAN.", "The relaxed crystal is itself among the listed phases, one from the Materials Project, and the Materials Project or the COD lists a sample in its space group.", "No lower state came from starting with parallel spins."]}, "run_times": {"relaxation_and_ground_state": ["The learned potential PET-OMat, first guess at the structure, which DFT may not use (12 atoms): 10 s on 4 vCPUs (AMD EPYC).", "Our DFT code, r²SCAN single point, 4 runs (12 atoms): from 14 s (144 k-points, light settings) to 26 s (144 k-points, spin-polarised, light settings) on 4 vCPUs (AMD EPYC), summing to 79 s.", "Our DFT code, r²SCAN single point (12 atoms, 400 k-points): 16 s on 16 vCPUs (AMD EPYC).", "Our DFT code, r²SCAN relaxation, 2 runs (12 atoms, 5 steps): 19 s (400 k-points) and 35 s (168 k-points) on 16 vCPUs.", "Our DFT code, r²SCAN single point with band energies (12 atoms, 192 k-points, bands at 198 k-points): 16 s on 16 vCPUs (AMD EPYC)."]}}